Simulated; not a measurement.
{"formula": "La2PdGa3", "space_group": "P6_3/mmc", "property": "orbital make-up of the electronic states", "method": {"name": "r²SCAN, with Löwdin's projections of the states", "program": "our DFT code", "known_error": "In our tests on 61 crystals, our DFT code and VASP agreed within 0.05 eV on a centre and 1 point on a share nine times in ten, but another choice of orbitals often changes a share by 10 to 60% of itself, and typically moves a centre by 0.1 eV, or by 0.3 for an early metal's d and 0.7 for a metal's p."}, "notes": ["Our DFT code projects the states on free atoms' orbitals, made orthogonal by Löwdin's method, and our own script averages over energy, so counts and shares are approximate.", "A shell's centre is the mean energy of the middle 80% of its filled states, over all its element's atoms, and its marks are the means around their 10% and 90% points. Its count includes its share of the bonds, so a formally empty shell has one too.", "Energies are from the Fermi level, and states are counted down to −12 eV, or −17 for La 5d, Ga 4s and Ga 4p. A shell may have gaps between its marks, so its centre is a mean and needn't be a level. Weight in a distant band can pull a mark far out, and the centre too.", "Densities of states are of both spins, and are converged to about 5%, except beside narrow peaks and in dips. Those at the Fermi level are averaged over about 0.1 eV, so beside a steep edge they take in its tail.", "The rest of the states lies in shells that aren't named, such as most elements' outer s, or in no orbital, as between the atoms. Most metals' empty p shells aren't projected on, so their neighbours' counts and shares take in part of that weight.", "The d shell of La is wide enough to take in part of the neighbours' states, so its weight in the filled states and at the Fermi level can be too high.", "The f shell of La is empty in the free atom, so its count is mixed in from other states, and its weight in the filled states and at the Fermi level depends much on the projection."], "structure": {"cell": {"a": 5.79, "c": 8.678}, "sites": [["La", "4f", "1/3", "2/3", 0.069], ["Pd", "2a", 0, 0, 0], ["Ga", "6h", 0.839, 0.678, 0.25]], "relaxed_in": "r²SCAN", "starting_structure": "a calculated one from the Alexandria database"}, "values": {"filled_shells": {"La 5d": {"electrons_per_atom": 2.3, "centre_eV": -2.25, "lower_mark_eV": -6.6, "upper_mark_eV": -0.3}, "La 4f": {"electrons_per_atom": 0.2, "centre_eV": -1.42, "lower_mark_eV": -4.4, "upper_mark_eV": -0.2}, "Pd 4d": {"electrons_per_atom": 9.2, "centre_eV": -3.32, "lower_mark_eV": -4.5, "upper_mark_eV": -2.1}, "Ga 4s": {"electrons_per_atom": 1.1, "centre_eV": -6.25, "lower_mark_eV": -8.6, "upper_mark_eV": -2.3}, "Ga 4p": {"electrons_per_atom": 2.0, "centre_eV": -2.64, "lower_mark_eV": -7.0, "upper_mark_eV": -0.6}}, "states_at_the_fermi_level_per_eV_per_atom": 0.44, "mean_states_per_eV_per_atom_in_ranges_from_the_fermi_level": {"−1.5 to 0 eV": 0.6, "−0.3 to 0 eV": 0.46, "0 to 0.3 eV": 0.48, "0 to 1.5 eV": 0.64}, "shares_at_the_fermi_level_percent": {"La 5d": 48, "Ga 4p": 28, "Pd 4d": 8, "La 4f": 6, "Ga 4s": 5, "the rest": 5}, "states_at_the_fermi_level_per_eV_per_atom_of_its_element": {"La 5d": 0.64, "La 4f": 0.078, "Pd 4d": 0.22, "Ga 4s": 0.044, "Ga 4p": 0.24}}, "ground_state": {"method": "r²SCAN", "program": "our DFT code", "energy_above_hull_meV_per_atom": 106, "magnetic_order": "none"}, "notes_on_the_results": {"notes": ["Within 1.5 eV of the Fermi level the density of states, per eV and atom and averaged over about 0.1 eV, is highest (0.95) at the upper end of that range. Within 1.5 eV of the Fermi level it is lowest (0.38) at +0.45 eV.", "The remaining notes are on the crystal's structure and ground state.", "Another structure of this formula, one from Alexandria in space group Fmmm, lies 68 meV per atom below the crystal."]}, "run_times": {"this_property": ["Our DFT code, r²SCAN single point with density of states (12 atoms, 196 k-points, 1,352-point k-mesh for the density of states): 26 s on 16 vCPUs (Intel Xeon)."]}}